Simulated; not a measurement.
{"material": "AlN with Mg on 25% of the cation sites and Ta on 12.5% of the cation sites, stress-free", "wanted": "its permittivity, stiffness and piezoelectric constants", "series": ["AlN with 12 Mg on cation sites and 6 X on cation sites, in a cell of 48 formula units, stress-free: the element X changes", "AlN with 2n Mg on cation sites and n Ta on cation sites, in a cell of 48 formula units, stress-free: the number n changes", "AlN with 12 X on cation sites and 6 Ta on cation sites, in a cell of 48 formula units, stress-free: the element X changes"], "method": "Plane-wave PAW DFT in our DFT code, at 0 K, in a neutral periodic cell of 48 formula units, Al30Mg12Ta6N48, with a smooth cutoff centred at 570 eV (510 in HSE06). Structures were searched with the learned potential PET-MAD, and relaxed on the forces of r²SCAN+rVV10. The cations are in one fixed quasi-random arrangement. The cell's a and c are relaxed, and it keeps its hexagonal shape. Values in r²SCAN, PBEsol, LDA and HSE06 are each relaxed again in that functional, on its own lattice. Gaps are between the last filled and the first empty level on four k-points that include Γ, after a search for lower electronic states. Optical permittivities and Born charges are by perturbation theory, on k-points that our DFT code refines. The ions' harmonic response, the stiffness and the Berry phases are by finite differences on the k-point (¼, ¼, ¼), and in HSE06 on those four points.", "definitions": "Permittivities are relative and at fixed strain, stiffnesses are at fixed field, and piezoelectric constants are the proper ones. All are those of one domain, with no part from moving walls, hopping defects or a change of phase. Axis 3 is c, from a cation to the anion that it bonds along c, and the tensors are averaged about it. d33f = e33/C33 and e31f = e31 − e33·C13/C33 are a clamped film's, kt² = e33²/(e33² + ε₀·ε33·C33), and the sound speed is the longitudinal one at open circuit. The effective polar frequency is that at which one vibration with all the Born charges' strength would give the ions' part of the permittivity. The shifts are means along axis 3, for a field or a strain along it, and linearity is tested only there. Coordinations are Hoppe's effective ones.", "known_errors": ["Mean errors of r²SCAN+rVV10 against measurements at room temperature, with marks that were set beforehand: undoped wurtzites' stiffness, 5% on 15 values (mark 10%); undoped wurtzites' piezoelectric constants, 17% on 6 values (mark 20%); undoped wurtzites' static permittivity, 8% on 5 values (mark 15%); AlScN's stiffness, 5% on 14 values (mark 10%) and 8% on 6 changes with doping (mark 50%); AlScN's piezoelectric constants e, 10% on 11 values (mark 20%) and 22% on 2 changes with doping (mark 50%); AlScN's piezoelectric constants d, 13% on 7 values (mark 30%); d33 in wurtzite alloys other than AlScN, 57% on 4 values (mark 30%), which misses; their gain in d33, 37% on 6 changes with doping (mark 50%); AlN alloys' coupling, 36% on 7 values (mark 30%) and 65% on 2 changes with doping (mark 50%), which misses; AlN alloys' sound speed, 6% on 5 values (mark 7%) and 20% on 3 changes with doping (mark 50%); AlN alloys' static permittivity, 19% on 8 values (mark 20%); wurtzites' optical permittivity, 12% on 11 values (mark 10%) and 37% on 5 changes with doping (mark 50%), which misses.", "For AlN and its alloys alone, the sizes were off by these amounts: static permittivity −35 to +15% (9 values); constants e −13 to +24% (14 values); constants d −22 to +28% (9 values); coupling −4 to +94% (7 values); stiffness −16 to +14% (19 values); optical permittivity −6 to −3% (3 values).", "Most alloys' measured values are films' or resonators', and laboratories differ by up to about half, so that error may not all be the method's. Strained films, GaN's piezoelectric constants and hosts other than AlN, GaN and ZnO weren't checked against measurements.", "Against denser k-meshes, in three alloys, the semilocal permittivities, stiffnesses and e33 moved by 0.2% at most, and the shears' e by under 2%.", "In 8 polar cells VASP, along our DFT code's patterns of shifts, differed on average by 12.6% in the ions' part of ε33, 1.2% in e33 and 0.3% in C33.", "In 12 nitride alloys, the standard deviation between two or three quasi-random arrangements was 0 to 8% in e33, 1 to 12% in d33f and 0 to 5% in ε33."], "phases": {"wurtzite": {"static_permittivity_33": {"r²SCAN+rVV10": 11.2, "r²SCAN": 11.18, "PBEsol": 12.12, "LDA": 11.97, "HSE06": 11.16}, "static_permittivity_11": {"r²SCAN+rVV10": 8.86, "r²SCAN": 8.89, "PBEsol": 9.48, "LDA": 9.27, "HSE06": 8.8}, "optical_permittivity_33": {"r²SCAN+rVV10": 5.1, "r²SCAN": 5.07, "PBEsol": 5.63, "LDA": 5.57, "HSE06": 4.87}, "optical_permittivity_11": {"r²SCAN+rVV10": 4.75, "r²SCAN": 4.73, "PBEsol": 5.19, "LDA": 5.13, "HSE06": 4.58}, "e33_C_per_m2": {"r²SCAN+rVV10": 2.05, "r²SCAN": 1.95, "PBEsol": 2.15, "LDA": 2.31, "HSE06": 2.03}, "e31_C_per_m2": {"r²SCAN+rVV10": -0.56, "r²SCAN": -0.53, "PBEsol": -0.59, "LDA": -0.62, "HSE06": -0.54}, "e15_C_per_m2": {"r²SCAN+rVV10": -0.27, "r²SCAN": -0.25, "PBEsol": -0.29, "LDA": -0.31, "HSE06": -0.26}, "d33_pm_per_V": {"r²SCAN+rVV10": 13.4, "r²SCAN": 12.4, "PBEsol": 16.4, "LDA": 17.4, "HSE06": 13.3}, "d31_pm_per_V": {"r²SCAN+rVV10": -4.7, "r²SCAN": -4.4, "PBEsol": -5.8, "LDA": -6.2, "HSE06": -4.6}, "d15_pm_per_V": {"r²SCAN+rVV10": -2.9, "r²SCAN": -2.7, "PBEsol": -3.4, "LDA": -3.5, "HSE06": -2.7}, "d33f_pm_per_V": {"r²SCAN+rVV10": 8.82, "r²SCAN": 8.33, "PBEsol": 10.27, "LDA": 10.7, "HSE06": 8.84}, "e31f_C_per_m2": {"r²SCAN+rVV10": -1.55, "r²SCAN": -1.44, "PBEsol": -1.72, "LDA": -1.88, "HSE06": -1.52}, "thickness_coupling_kt2_percent": {"r²SCAN+rVV10": 15.4, "r²SCAN": 14.1, "PBEsol": 17.1, "LDA": 18.9, "HSE06": 15.4}, "C33_GPa": {"r²SCAN+rVV10": 233, "r²SCAN": 235, "PBEsol": 210, "LDA": 216, "HSE06": 229}, "C11_GPa": {"r²SCAN+rVV10": 308, "r²SCAN": 307, "PBEsol": 286, "LDA": 301, "HSE06": 308}, "C12_GPa": {"r²SCAN+rVV10": 130, "r²SCAN": 127, "PBEsol": 126, "LDA": 134, "HSE06": 129}, "C13_GPa": {"r²SCAN+rVV10": 113, "r²SCAN": 109, "PBEsol": 110, "LDA": 118, "HSE06": 111}, "C44_GPa": {"r²SCAN+rVV10": 95, "r²SCAN": 95, "PBEsol": 86, "LDA": 90, "HSE06": 96}, "sound_speed_along_c_km_per_s": {"r²SCAN+rVV10": 7.94, "r²SCAN": 7.93, "PBEsol": 7.63, "LDA": 7.73, "HSE06": 7.88}, "gap_eV": {"r²SCAN+rVV10": 1.91, "r²SCAN": 1.92, "PBEsol": 1.62, "LDA": 1.59, "HSE06": 2.84}, "lattice_constants_A": {"r²SCAN+rVV10": [3.218, 5.051], "r²SCAN": [3.221, 5.064], "PBEsol": [3.226, 5.053], "LDA": [3.201, 5.003], "HSE06": [3.22, 5.05]}, "what_explains_them_in_r²SCAN+rVV10": {"c_over_a": 1.57, "mean_u": 0.3865, "least_and_most_buckling_of_a_column_A": [0.4, 0.7], "volume_per_cation_site_A3": 22.64, "density_g_per_cm3": 4.369, "by_element": {"Al": {"coordination": 3.9, "bond_A": 1.897, "bader_charge_e": 2.49, "born_charge_11_33_e": [2.63, 2.73], "shift_against_N_pm_per_MV_per_cm": 0.25, "shift_against_N_pm_per_percent_of_strain": 0.98}, "Ta": {"coordination": 3.9, "bond_A": 1.947, "bader_charge_e": 2.51, "born_charge_11_33_e": [3.75, 4.47], "shift_against_N_pm_per_MV_per_cm": 0.3, "shift_against_N_pm_per_percent_of_strain": 1.95}, "Mg": {"coordination": 3.9, "bond_A": 2.042, "bader_charge_e": 1.7, "born_charge_11_33_e": [1.82, 2.03], "shift_against_N_pm_per_MV_per_cm": 0.29, "shift_against_N_pm_per_percent_of_strain": 1.42}, "N": {"coordination": 3.8, "bond_A": 1.932, "bader_charge_e": -2.3, "born_charge_11_33_e": [-2.57, -2.77]}}, "largest_shear_stress_that_the_held_shape_leaves_GPa": 0.4, "effective_polar_frequency_11_33_per_cm": [611, 537], "ions'_part_of_the_permittivity_33": {"linear": 6.1, "between fields of ±1 MV/cm": 6.09}, "with_the_ions_clamped": {"e33_C_per_m2": -0.46, "C33_GPa": 403}, "ions'_part_of_e33_C_per_m2": {"linear": 2.51, "between strains of ±0.5%": 2.51}}}}, "changes": {"from": "AlN, stress-free", "the wurtzite phase's static permittivity along c": {"r²SCAN+rVV10": 2.05, "r²SCAN": 2.01, "PBEsol": 2.33, "LDA": 2.44, "HSE06": 2.01, "methods_agree_on_the_sign": "yes"}, "the wurtzite phase's e33, in C/m²": {"r²SCAN+rVV10": 0.54, "r²SCAN": 0.49, "PBEsol": 0.56, "LDA": 0.67, "HSE06": 0.5, "methods_agree_on_the_sign": "yes"}, "the wurtzite phase's d33 with its plane clamped, in pm/V": {"r²SCAN+rVV10": 4.9, "r²SCAN": 4.52, "PBEsol": 5.79, "LDA": 6.27, "HSE06": 4.82, "methods_agree_on_the_sign": "yes"}, "the wurtzite phase's thickness coupling kt², in %": {"r²SCAN+rVV10": 8.6, "r²SCAN": 7.7, "PBEsol": 9.5, "LDA": 11.0, "HSE06": 8.3, "methods_agree_on_the_sign": "yes"}, "the wurtzite phase's C33, in GPa": {"r²SCAN+rVV10": -151, "r²SCAN": -149, "PBEsol": -144, "LDA": -155, "HSE06": -152, "methods_agree_on_the_sign": "yes"}}, "r²SCAN+rVV10_structure_of_the_wurtzite_phase": {"cell_A": [[9.653, 0.0, 0.0], [0.0, 11.146, 0.0], [0.0, 0.0, 10.101]], "fractional_positions": {"Al": "0.9969 0.0021 0.9889; 0.1669 0.2506 0.9927; 0.9912 0.0019 0.5052; 0.1648 0.2564 0.5004; 0.9924 0.1677 0.7548; 0.1571 0.4200 0.7566; 0.9958 0.6637 0.2497; 0.1681 0.9241 0.2480; 0.9952 0.4890 0.5031; 0.9856 0.6606 0.7517; 0.1599 0.9265 0.7599; 0.3385 0.1670 0.2602; 0.5061 0.4083 0.2547; 0.5061 0.2506 0.4925; 0.3367 0.4891 0.9985; 0.5100 0.7520 0.9902; 0.5050 0.9285 0.2601; 0.5063 0.9166 0.7563; 0.8259 0.2503 0.9893; 0.6634 0.1617 0.2543; 0.6673 0.0005 0.5015; 0.8281 0.2522 0.5051; 0.6725 0.1624 0.7527; 0.8312 0.4164 0.7522; 0.6645 0.4958 0.9930; 0.8284 0.9199 0.2551; 0.6747 0.4927 0.5054; 0.8300 0.7542 0.5040; 0.6738 0.6622 0.7590; 0.8326 0.9189 0.7540", "Ta": "0.9991 0.1653 0.2430; 0.1619 0.7526 0.4893; 0.3328 0.1656 0.7411; 0.3323 0.6662 0.2363; 0.3289 0.6688 0.7644; 0.6742 0.6649 0.2422", "Mg": "0.1611 0.4170 0.2512; 0.9979 0.5004 0.9991; 0.1533 0.7584 0.9991; 0.3368 0.9988 0.0021; 0.5059 0.2516 0.0016; 0.3387 0.0026 0.4903; 0.5082 0.4166 0.7537; 0.3344 0.4881 0.4988; 0.5109 0.7510 0.5031; 0.6697 0.0006 0.9978; 0.8369 0.4161 0.2496; 0.8420 0.7535 0.9885", "N": "0.9982 0.9958 0.1913; 0.1716 0.2367 0.1843; 0.9982 0.1651 0.4392; 0.1536 0.4122 0.4520; 0.9996 0.0050 0.6897; 0.1571 0.2520 0.6918; 0.9997 0.1712 0.9446; 0.1774 0.4094 0.9411; 0.9992 0.5131 0.1986; 0.1605 0.7560 0.2120; 0.9933 0.6663 0.4472; 0.1484 0.9178 0.4379; 0.9969 0.4989 0.6921; 0.1630 0.7586 0.6847; 0.0056 0.6644 0.9248; 0.1576 0.9279 0.9398; 0.3343 0.0013 0.2138; 0.5010 0.2456 0.2091; 0.3299 0.1825 0.4485; 0.5168 0.4134 0.4417; 0.3328 0.9931 0.6998; 0.5060 0.2388 0.6836; 0.3259 0.1723 0.9272; 0.5000 0.4252 0.9522; 0.3455 0.4996 0.1938; 0.5026 0.7578 0.1910; 0.3308 0.6691 0.4294; 0.5143 0.9185 0.4414; 0.3194 0.5095 0.7041; 0.5007 0.7431 0.7068; 0.3401 0.6626 0.9586; 0.5012 0.9053 0.9367; 0.6690 0.9999 0.2047; 0.8295 0.2378 0.1850; 0.6722 0.1652 0.4443; 0.8333 0.4112 0.4531; 0.6677 0.9976 0.6904; 0.8346 0.2484 0.6914; 0.6740 0.1699 0.9321; 0.8215 0.4105 0.9384; 0.6582 0.5015 0.1881; 0.8399 0.7562 0.2027; 0.6818 0.6577 0.4333; 0.8351 0.9170 0.4448; 0.6795 0.5080 0.6894; 0.8290 0.7528 0.6898; 0.6629 0.6605 0.9472; 0.8443 0.9245 0.9334"}}, "run_times": ["one phase's search with PET-MAD, and its r²SCAN+rVV10 relaxations in our DFT code, 2 runs (96 atoms): 169 to 267 s each on 8 vCPUs (AMD EPYC).", "r²SCAN+rVV10 relaxations and responses to fields and strains, for 1 phase, in our DFT code (96 atoms): 1,027 s on 16 vCPUs (AMD EPYC).", "the phases relaxed again in r²SCAN, in our DFT code, with steps from PET-MAD (96 atoms): 60 s on 8 vCPUs (AMD EPYC).", "r²SCAN relaxations and responses to fields and strains, for 1 phase, in our DFT code (96 atoms): 687 s on 16 vCPUs (AMD EPYC).", "the phases relaxed again in PBEsol, in our DFT code, with steps from PET-MAD (96 atoms): 62 s on 8 vCPUs (AMD EPYC).", "PBEsol relaxations and responses to fields and strains, for 1 phase, in our DFT code (96 atoms): 423 s on 16 vCPUs (AMD EPYC).", "the phases relaxed again in LDA, in our DFT code, with steps from PET-MAD (96 atoms): 72 s on 8 vCPUs (AMD EPYC).", "LDA relaxations and responses to fields and strains, for 1 phase, in our DFT code (96 atoms): 384 s on 16 vCPUs (AMD EPYC).", "HSE06 relaxations and responses to fields and strains, for 1 phase, in our DFT code (96 atoms): 147 s on one H200."]}